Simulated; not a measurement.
{"formula": "Sc3Mg4Ag", "space_group": "P4/mmm", "property": "plasma frequency and Fermi velocity", "method": {"name": "r²SCAN", "program": "The DFT code and BoltzTraP2 26.3.1", "known_error": "In our tests on 28 metals, its plasma frequencies missed the measured ones by 13% in the median and were mostly too high, most of all in the magnets Fe and FeSn, at 1.7 and 2.6 times the measured."}, "notes": ["BoltzTraP2 interpolated the bands from 1113 irreducible k-points. The sums over the Fermi surface are at 300 K, without spin–orbit coupling. The plasma frequency is Drude's, unscreened. All electrons are taken to have one mean free path λ, which isn't calculated. Correlations that make electrons heavier are left out.", "These are the figures of the magnetic order that is given, and can change much with that order."], "caution": "The crystal's structure or ground state is in some doubt; see the notes after the results.", "values": {"plasma_frequency_eV": 3.04, "rms_fermi_velocity_1e5_m_per_s": 3.35, "resistivity_times_mean_free_path_1e-16_ohm_m2": 19.5, "lowest_plasma_frequency_eV": 2.92, "highest_plasma_frequency_eV": 3.09, "resistivity_times_mean_free_path_along_best_axis_1e-16_ohm_m2": 18.8, "resistivity_times_mean_free_path_along_worst_axis_1e-16_ohm_m2": 21.3}, "structure": {"cell": {"a": 3.495, "c": 14.37}, "sites": [["Sc", "1a", 0, 0, 0], ["Sc", "2g", 0, 0, 0.2566], ["Mg", "2h", 0.5, 0.5, 0.129], ["Mg", "2h", 0.5, 0.5, 0.3936], ["Ag", "1b", 0, 0, 0.5]], "relaxed_in": "r²SCAN", "starting_structure": "a calculated one from the Alexandria database"}, "ground_state": {"method": "r²SCAN", "program": "dft", "energy_above_hull_meV_per_atom": 25, "magnetic_order": "antiferromagnetic", "kind_of_order_is_decided_in_this_method": false}, "notes_on_the_results": {"notes": ["The plasma frequency is 3.09 eV in the ab plane and 2.92 along c, with a root mean square of 3.04. On their own k-mesh, these sums have 0.69 states per eV and atom at the Fermi level.", "The resistivity times λ is 18.8 × 10⁻¹⁶ Ω m² in the ab plane and 21.3 along c, with a harmonic mean of 19.5.", "The remaining notes are on the crystal's structure and ground state.", "The magnetic order is undecided, since the lowest states are too close to rank with confidence. DFT often gives a metal weak moments that the real one lacks, so this one's may not be real."]}, "run_times": {"this_property": ["r²SCAN single point with band energies, 10 runs (16 atoms, 256 k-points, spin-polarised): from 32 s (bands at 36 k-points) to 81 s (bands at 450 k-points) on 16 vCPUs (AMD EPYC), summing to 9.8 min.", "BoltzTraP2, band interpolation and Boltzmann transport, 5 runs (16 atoms, 26 bands): from 6 s (84 irreducible k-points) to 21 s (1,113 irreducible k-points) on 4 vCPUs (AMD EPYC), summing to 54 s.", "Together these used 2.7 vCPU-hours."]}}